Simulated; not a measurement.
{"formula": "AgNi2F6", "space_group": "P4_2/mnm", "property": "orbital make-up of the electronic states", "method": {"name": "r²SCAN+U (U = 2.4 eV on Ni), with Löwdin's projections of the states", "program": "our DFT code", "known_error": "In our tests on eleven compounds of Cr to Ni, VASP's U, which acts on other orbitals than our DFT code's, gave the d states 1 to 9 points more of the valence edge, in one made the lowest empty state another band's, and moved the d states' centre up by up to 0.4 eV and the anion's p down by up to 0.6 in the five where those were compared, while another choice of orbitals often changes a share by 10 to 60% of itself."}, "notes": ["Our DFT code projects the states on free atoms' orbitals, made orthogonal by Löwdin's method, and our own script averages over energy, so counts and shares are approximate.", "A shell's centre is the mean energy of the middle 80% of its filled states, over all its element's atoms, and its marks are the means around their 10% and 90% points. Its count includes its share of the bonds, so a formally empty shell has one too.", "What a shell has below the lowest energy that is counted, as in the 2s bands of N, O and F, is left out, so its count can be short.", "Energies are from the valence-band top, and states are counted down to −12 eV. A shell may have gaps between its marks, so its centre is a mean and needn't be a level. Weight in a distant band can pull a mark far out, and the centre too.", "The U lowers the filled states of the shell that it acts on and raises the empty ones, so these figures depend on its size.", "The shares of the highest filled and the lowest empty state are means over any states that are degenerate with them. Those within 0.3 eV can differ, since a flatter band nearby can outweigh that state.", "The rest of the states lies in shells that aren't named, such as most elements' outer s, or in no orbital, as between the atoms. Most metals' empty p shells aren't projected on, so their neighbours' counts and shares take in part of that weight.", "The remaining notes are on the crystal's structure and ground state.", "r²SCAN+U can choose the wrong magnetic order, or give one to a crystal that really has none."], "caution": "The crystal's structure or ground state is in some doubt; see the notes after the results.", "structure": {"cell": {"a": 4.727, "c": 9.803}, "sites": [["Ag", "2a", 0, 0, 0], ["Ni", "4e", 0, 0, 0.3311], ["F", "4f", 0.3137, 0.3137, 0], ["F", "8j", 0.2942, 0.2942, 0.3168]], "relaxed_in": "r²SCAN+U (U = 2.4 eV on Ni)", "starting_structure": "a calculated one from the Alexandria database"}, "values": {"filled_shells": {"Ag 4d": {"electrons_per_atom": 9.3, "centre_eV": -2.43, "lower_mark_eV": -5.1, "upper_mark_eV": -0.5}, "Ni 3d": {"electrons_per_atom": 8.1, "centre_eV": -2.29, "lower_mark_eV": -5.4, "upper_mark_eV": -0.9}, "F 2p": {"electrons_per_atom": 5.7, "centre_eV": -3.66, "lower_mark_eV": -5.7, "upper_mark_eV": -1.3}}, "shares_within_0.3_eV_of_the_valence_band_top_percent": {"Ag 4d": 49, "F 2p": 41, "Ni 3d": 9, "the rest": 1}, "shares_within_0.3_eV_of_the_conduction_band_bottom_percent": {"Ag 4d": 60, "F 2p": 32, "Ni 3d": 5, "the rest": 3}, "shares_of_the_highest_filled_state_percent": {"Ag 4d": 47, "F 2p": 43, "Ni 3d": 8, "the rest": 1}, "shares_of_the_lowest_empty_state_percent": {"Ag 4d": 64, "F 2p": 27, "Ni 3d": 4, "the rest": 5}}, "ground_state": {"method": "r²SCAN+U", "program": "our DFT code", "energy_above_hull_meV_per_atom": 43, "magnetic_order": "antiferromagnetic"}, "notes_on_the_results": {"notes": ["The remaining notes are on the crystal's structure and ground state.", "The electrons with a U may settle in several states, and this is the lowest that a search found in this cell.", "The crystal has moments on Ag, which has no U, and in our tests on such compounds the gap in r²SCAN+U was typically a third of HSE06's."]}, "run_times": {"this_property": ["Our DFT code, r²SCAN+U single point with density of states (18 atoms, 108 k-points, 864-point k-mesh for the density of states, spin-polarised): 68 s on 16 vCPUs (AMD EPYC)."]}}